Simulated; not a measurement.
{"formula": "RbSb2", "space_group": "C2/m", "property": "point defect", "of": {"defect": "Sb vacancy", "site": ["Sb", "4i", 0.4331, 0, 0.1847]}, "method": {"name": "DD-RSH-CAM supercell at one k-point, with the atoms held where r²SCAN+rVV10 left them after a search in PBEsol, and corrected for its size", "program": "VASP 6.6.1, with our DFT code for the band gap and the permittivities, and pydefect 0.10.1 for the correction"}, "notes": ["Charges from +3 to −1 were calculated, in a supercell of 48 atoms whose images lie 12.0 Å apart. There, at one mean-value k-point, away from Γ, VASP relaxed twelve defect structures with PBEsol, and then, with r²SCAN+rVV10, the best at each charge that the defect held. A relaxation stops, often at its first step in the second functional, once it is predicted to gain under 4 meV more in the first or 8 meV in the second, and that gain is counted. One that runs out of steps may have up to 50 meV left. The size correction (after Kumagai and Oba) uses a static permittivity of 7.3 to 12.7 by axis. Of two sites it is on the one that is lowest at a charge of +1, by 0.29 eV in PBEsol. Its other charges were started only there, and on another site its levels may differ.", "The remaining notes are on the crystal's structure and ground state.", "Without spin–orbit coupling, a narrow gap in r²SCAN+rVV10 of a compound of Sb, Te, Hg or Tl can be too wide as well as too narrow."], "caution": "Some of these results are doubtful; see the notes after them.", "structure": {"cell": {"a": 13.911, "b": 4.166, "c": 8.592, "beta": 105.25}, "sites": [["Rb", "4i", 0.1637, 0, 0.1993], ["Sb", "4i", 0.0968, 0, 0.6093], ["Sb", "4i", 0.4331, 0, 0.1847]], "relaxed_in": "r²SCAN+rVV10", "starting_structure": "a calculated one from the Materials Project"}, "values": {"host_band_gap_eV": 1.1, "stable_charges": [0, -1], "transition_levels": [{"charges": "0/-1", "above_valence_band_eV": null, "below_conduction_band_eV": null}]}, "ground_state": {"method": "r²SCAN+rVV10", "program": "our DFT code", "energy_above_hull_meV_per_atom": 0, "magnetic_order": "none"}, "notes_on_the_results": {"notes": ["VASP then ran DD-RSH-CAM on two of the defect's structures and on the perfect cell, with the atoms held. Those are the states that were stable in r²SCAN or might become so, and the hybrid hasn't tested any other charge. The valence-band top is the perfect cell's highest level, moved by r²SCAN's step from its k-point to the true top, and the gap of 1.1 eV is DD-RSH-CAM's by our DFT code. These values leave out spin–orbit coupling, which narrows the ground state's gap by 0.05 eV. DD-RSH-CAM's share of exact exchange falls from 100% at short range to 12% at long range, which is the inverse of the crystal's electronic permittivity, and is half way between at 0.4 Å.", "A carrier is widely spread in the hybrid. In so small a cell its exchange with itself and the size correction then make its level too deep, so that isn't settled. In our tests such acceptors came out 0.15 to 0.35 eV deeper than measured.", "As the Fermi level rises through the gap, the defect's charge goes from 0 to −1. (0/−1) isn't settled, and came out 0.23 eV above the valence-band top and 0.86 eV below the conduction-band bottom. No positive state was found to be stable in the gap.", "Counting from the valence-band top, the study from r²SCAN+rVV10's energies, in HSE06's gap of 0.9 eV, has (0/−1) shallow, about 0.082 eV from the valence-band top by a hydrogen-like model.", "At a charge of 0, with one unpaired electron and 38% of the atoms' spin on three Sb, its 2 nearest Sb (at first 2.83 Å away) move about 0.55 Å inwards. At a charge of −1, its 2 nearest Sb (at first 2.83 Å away) move about 0.5 Å inwards.", "At a charge of 0, DD-RSH-CAM leaves a force of 0.9 eV/Å, net of any in the perfect cell, on an atom, so that state might gain up to some tenths of an eV by relaxing. At a charge of 0 a carrier has a wide orbital, which in so small a cell gains up to 0.18 eV too much by exchange with itself, so it may be bound that much less."], "on_the_method": {"known_error": "This sort of defect wasn't checked systematically, but donors' levels deeper than 0.1 eV were 0.4 eV from measured ones on average, and anion vacancies' 0.2 eV."}}, "run_times": {"this_property": ["Our DFT code, r²SCAN DFPT permittivity and Born charges with their ground state (6 atoms, 120 k-points, 605-point k-mesh for the density and further k-points of its own for the field's response): 53 s on 16 vCPUs (AMD EPYC).", "Our DFT code, RPA@r²SCAN dielectric matrix at one q-point with its ground state (6 atoms, 3 k-points, 1,002 empty bands, 150 eV screening cutoff): 12 s on 16 vCPUs (AMD EPYC).", "Our DFT code, DD-RSH-CAM single point (6 atoms, 80 k-points): 68 s on 16 vCPUs (AMD EPYC).", "Our DFT code, DD-RSH-CAM's screened stand-in single point with band energies (6 atoms, 80 k-points, bands at 4 k-points): 5.4 min on 16 vCPUs (Intel Xeon).", "Our DFT code, r²SCAN single point, 2 runs (6 atoms): 6 s (36 k-points) and 29 s (200 k-points) on 4 vCPUs.", "Our DFT code, r²SCAN single point with band energies (6 atoms, 120 k-points, bands at 168 k-points): 10 s on 16 vCPUs (AMD EPYC).", "Our DFT code, r²SCAN single point with band energies (6 atoms, 120 k-points, bands at 35 k-points): 13 s on 4 vCPUs (AMD EPYC).", "Our DFT code, HSE06 single point with band energies (6 atoms, 80 k-points, bands at 4 k-points): 2.6 min on 16 vCPUs (AMD EPYC).", "Our DFT code, r²SCAN single point with band energies (6 atoms, 96 k-points, bands at 4 k-points): 10 s on 4 vCPUs (AMD EPYC).", "Our DFT code, r²SCAN DFPT Γ-point phonons, permittivity and Born charges with their ground state (6 atoms, 120 k-points, 605-point k-mesh for the density and further k-points of its own for the field's response): 52 s on 16 vCPUs (AMD EPYC).", "pydefect, finite-size charge corrections, 12 runs: 2 s each on 4 vCPUs, summing to 24 s.", "Its runs, timed or not, include those on the perfect crystal, and the semilocal search for the defect's structures."]}}